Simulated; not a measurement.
{"formula": "NbCoB2", "space_group": "Pnma", "property": "surface energy and work function", "of": {"face": "(1 0 1)", "termination": "2 Co, with 2 B at 0.25 Å beneath it as cut"}, "method": {"name": "r²SCAN on a slab", "program": "dft", "known_error": "In our r²SCAN tests on four faces of Fe and Ni, work functions were 0.25 to 1.0 eV too low, and Fe's mean surface energy matched measurement; other magnets' are untested."}, "notes": ["The slab was started in the crystal's magnetic order, and no other was tried at the face.", "The surface stress is rough: in our test on one face of a metal, it went from 0.8 to 1.9 N/m with the mesh and the thickness.", "The moments are sizes, for each element's outermost atoms, however deep those lie. Each is within a sphere whose radius is about 0.4 of its atom's shortest bond, so a change in that bond at the face changes the value by that alone.", "The cut breaks 25.4 Co–B (2.04 to 2.16 Å), 19.1 Nb–B (2.48 to 2.54 Å), 19.1 Nb–Co (2.73 to 2.98 Å) and 12.7 Co–Co (2.41 Å) bonds per nm², for the two new faces together.", "The slab is bare and stoichiometric. A learned potential (PET-OMat) chose its cut and starting positions, from which r²SCAN relaxed it. A reconstruction may have been missed, and no other thickness was tried.", "The remaining notes are on the crystal's structure and ground state.", "A real form can lie above another if it is made at high pressure or temperature. DFT can also misrank two forms, as r²SCAN puts rutile above anatase, and hcp Co above bcc.", "r²SCAN puts the magnetic metals Cr, Fe and Co too low in energy beside many of their compounds, so one that has been made can seem unstable, most of all where that element is among its competing phases.", "r²SCAN can give a metal moments that are too large, or that the real one lacks, and can choose the wrong order."], "values": {"surface_energy_J_per_m2": 3.24, "work_function_eV": 4.31, "tensile_surface_stress_averaged_over_directions_N_per_m": 2.8, "outer_atoms_move_out_from_slab_middle_A": {"Co": -0.01}, "moment_within_spheres_of_topmost_atoms_μB": {"Co": 1.52}, "their_moment_within_spheres_in_the_crystal_μB": {"Co": 1.12}}, "structure": {"cell": {"a": 6.061, "b": 3.082, "c": 8.213}, "sites": [["Nb", "4c", 0.1328, 0.25, 0.1323], ["Co", "4c", 0.4956, 0.25, 0.8871], ["B", "4c", 0.168, 0.25, 0.8302], ["B", "4c", 0.2425, 0.25, 0.4226]], "relaxed_in": "r²SCAN", "starting_structure": "a measured one from the Crystallography Open Database", "slab": {"atoms": 48, "thickness_A": 14.6, "surface_cell": {"a": 3.08, "b": 10.21, "gamma": 90.0}}}, "ground_state": {"method": "r²SCAN", "program": "dft", "energy_above_hull_meV_per_atom": 18, "magnetic_order": "antiferromagnetic"}, "notes_on_the_results": {"notes": ["The remaining notes are on the crystal's structure and ground state.", "The crystal lies 18 meV per atom above another structure of this formula, one from our own calculations in space group Pnma too but with its atoms arranged differently."]}, "run_times": {"this_property": ["The learned potential PET-OMat, first guess at the structure, which DFT may not use (16 atoms): 8 s on 4 vCPUs (AMD EPYC).", "The learned potential PET-OMat, screening and relaxations of candidate slabs, 4 runs (at most 96 atoms): from 51 s (1 face) to 2.2 min (13 faces) on 16 vCPUs, summing to 5.0 min.", "r²SCAN relaxation in a fixed cell, 5 runs (spin-polarised, cell with vacuum): from 50 s (32 atoms, 60 k-points, 5 steps) to 5.9 min (64 atoms, 36 k-points, 6 steps) on 16 vCPUs (AMD EPYC), summing to 14 min.", "r²SCAN single point, 9 runs (spin-polarised): from 56 s (16 atoms, 1,296 k-points) to 5.8 min (64 atoms, 72 k-points, cell with vacuum) on 16 vCPUs (AMD EPYC), summing to 20 min.", "Together these used 10 vCPU-hours.", "These runs were for 5 cuts of its faces together."]}}